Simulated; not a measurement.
{"formula": "MnCoSi", "space_group": "P-62m", "property": "relaxed structure and formation energy", "method": {"name": "r²SCAN", "program": "dft", "known_error": "On magnetic metals in our tests, it missed measured formation enthalpies by 0.08 eV per atom and volumes by 2% on average. Its competing phases and elements may have used one too. Put on one zero, their energies agreed within 0.13 meV per atom in nine of ten, but about one magnetic run in fifty ended in another state."}, "notes": ["A learned potential took the relaxation's first steps, and DFT finished it. No distortion of lower symmetry was looked for, except any that an order of spins or orbitals brings, so the crystal may be unstable against one.", "The hull is built from a list of measured and predicted phases of these elements, in the same method. Most of those were relaxed by a learned potential and then loosely by DFT, which in a few left the potential's cell as it was.", "In our tests the cohesive energies of 22 transition metals missed by 0.4 eV per atom on average, and a compound carries its elements' errors in proportion.", "The states at the Fermi level are averaged over about 0.1 eV.", "A label such as Si1 counts that element's sites, in the structure's order.", "The formation energy is relative to antiferromagnetic δ-Mn (lower in r²SCAN than its usual form), ferromagnetic fcc Co (lower in r²SCAN than its usual form) and diamond Si.", "r²SCAN puts the magnetic metals Cr, Fe and Co too low in energy beside many of their compounds, so one that has been made can seem unstable, most of all where that element is among its competing phases. In our tests, the formation energies of CoSb, Co₂P, Zr₂Co, HfCo₂, FeGe, FeSi and Cr₃Si lay about 0.1 to 0.2 eV per atom above measured ones, but those of Pt's alloys with Cr or Fe (CrPt₃, FePt, FePt₃ and Fe₃Pt) lay about as far below.", "r²SCAN can give a metal moments that are too large, or that the real one lacks, and can choose the wrong order.", "r²SCAN's large moments on Mn made several metals' volumes over 5% too large in our tests."], "structure": {"cell": {"a": 6.189, "c": 3.255}, "sites": [["Mn", "3f", 0.4039, 0, 0], ["Co", "3g", 0.7458, 0, 0.5], ["Si", "1a", 0, 0, 0], ["Si", "2d", "1/3", "2/3", 0.5]], "relaxed_in": "r²SCAN", "before_relaxation": {"source": "a calculated one from the Open Quantum Materials Database", "space_group": "P-62m", "cell": {"a": 5.89, "c": 3.504}, "sites": [["Mn", "3f", 0.4216, 0, 0], ["Co", "3g", 0.7518, 0, 0.5], ["Si", "1a", 0, 0, 0], ["Si", "2d", "1/3", "2/3", 0.5]]}}, "values": {"formation_energy_eV_per_atom": -0.439, "energy_above_hull_meV_per_atom": 24, "cohesive_energy_eV_per_atom": 4.65, "band_gap_eV": 0.0, "states_at_fermi_level_per_eV_per_atom": 0.51, "unenhanced_sommerfeld_coefficient_mJ_per_K2_per_mol_of_atoms": 1.21, "density_g_per_cm3": 6.55, "volume_Å3_per_atom": 12.0, "magnetic_order": "ferromagnetic", "kind_of_order_is_decided_in_this_method": true, "net_moment_μB_per_formula_unit": 4.28, "dimensions_of_bonding": 3, "is_polar": false, "nearest_neighbours_Å": {"Co–Si": 2.26, "Mn–Si": 2.49}, "neighbours": {"Mn": "5 Si (4 at 2.49 and 1 at 2.50 Å) and 6 Co (2 at 2.67 and 4 at 2.73 Å)", "Co": "4 Si (2 at 2.26 and 2 at 2.35 Å), 6 Mn (2 at 2.67 and 4 at 2.73 Å) and 2 Co at 2.72 Å", "Si1": "6 Co at 2.26 Å and 3 Mn at 2.50 Å", "Si2": "3 Co at 2.35 Å and 6 Mn at 2.49 Å"}, "shortest_distances_of_other_pairs_Å": {"Mn–Mn": 3.25, "Si–Si": 3.25}, "lowest_mixture_of_other_formulas": [{"formula": "Co2MnSi", "space_group": "Fm-3m", "share_of_atoms": 0.5, "formation_energy_eV_per_atom": -0.49, "structure_is_from": "the Materials Project"}, {"formula": "Mn5Si3", "space_group": "P6_3/mcm", "share_of_atoms": 0.333, "formation_energy_eV_per_atom": -0.378, "structure_is_from": "the Materials Project"}, {"formula": "CoSi", "space_group": "P2_13", "share_of_atoms": 0.167, "formation_energy_eV_per_atom": -0.479, "structure_is_from": "the Materials Project"}], "energy_above_that_mixture_meV_per_atom": 12}, "measured": ["Measured on MnCoSi (Pnma): volume 12.27 Å³/atom (diffraction)."], "notes_on_the_results": {"notes": ["The crystal lies 24 meV per atom above another structure of this formula, a measured one (COD 1009071) in space group Pnma. That structure has a formation energy of −0.463 eV per atom and 12.0 Å³ per atom, and is listed with 12 atoms in its primitive cell. On its own mesh of k-points, that structure's gap is zero in r²SCAN."]}, "run_times": {"relaxation_and_ground_state": ["The learned potential PET-OMat, first guess at the structure, which DFT may not use (9 atoms): 8 s on 4 vCPUs (AMD EPYC).", "r²SCAN single point, 7 runs (9 atoms, spin-polarised): from 17 s (112 k-points) to 50 s (960 k-points) on 4 vCPUs (AMD EPYC), summing to 3.2 min.", "r²SCAN single point, 5 runs (18 atoms, spin-polarised): from 14 s (294 k-points, light settings) to 52 s (288 k-points, light settings) on 16 vCPUs (AMD EPYC), summing to 2.6 min.", "r²SCAN relaxation, 6 runs (spin-polarised): from 19 s (9 atoms, 539 k-points, 8 steps) to 1.7 min (18 atoms, 180 k-points, 7 steps) on 16 vCPUs (AMD EPYC), summing to 4.1 min.", "r²SCAN single point, 3 runs (9 atoms, spin-polarised, light settings): from 3.0 min (539 k-points) to 5.2 min (588 k-points) on 4 vCPUs (AMD EPYC), summing to 13 min.", "r²SCAN single point, 5 runs (spin-polarised, light settings): from 46 s (9 atoms, 588 k-points) to 14 min (18 atoms, 288 k-points) on 16 vCPUs (AMD EPYC), summing to 20 min.", "r²SCAN single point with band energies (9 atoms, 960 k-points, bands at 196 k-points, spin-polarised): 47 s on 16 vCPUs (AMD EPYC).", "Together these used 8.3 vCPU-hours."]}}